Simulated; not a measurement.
{"formula": "SrGa2O(BO3)2", "space_group": "R32", "property": "band gap under pressure", "method": {"name": "r²SCAN, from cells of slightly less and more volume with the shape and atoms relaxed, at 0 K", "program": "dft", "known_error": "In our tests of r²SCAN on nine mostly stiff crystals without moments, the gap's dE/d ln V was on average 1.0 eV from the measured one and its dE/dP 7 meV per GPa, though a soft crystal's error per GPa can be many times that."}, "notes": ["The remaining notes are on the crystal's structure and ground state.", "The gap in r²SCAN is typically 20 to 30% too narrow, by our tests."], "caution": "Some of these results are doubtful; see the notes after them.", "structure": {"cell": {"a": 4.938, "c": 24.954}, "sites": [["Sr", "3a", 0, 0, 0], ["Ga", "6c", 0, 0, 0.4301], ["B", "6c", 0, 0, 0.2659], ["O", "3b", 0, 0, 0.5], ["O", "18f", 0.0384, 0.7434, 0.2685]], "relaxed_in": "r²SCAN", "starting_structure": "a calculated one from the Alexandria database"}, "values": {"gap_slope_with_pressure_meV_per_GPa": 38.8, "gap_slope_with_log_volume_eV": -3.82, "least_direct_gap_slope_with_log_volume_eV": -3.95, "hydrostatic_bulk_modulus_GPa": 98.3}, "ground_state": {"method": "r²SCAN", "program": "dft", "energy_above_hull_meV_per_atom": 46, "band_gap_eV": 4.53, "magnetic_order": "none"}, "notes_on_the_results": {"notes": ["With 2% less and more volume (steps of 0.02 in ln V), and the shape and atoms relaxed, the pressure changes by +2.05 and −1.88 GPa, which is a bulk modulus of 98.3 GPa. Each 1% of volume changes a by 0.30% and c by 0.39%.", "The r²SCAN gap changes by +75 meV when squeezed and by −78 meV when stretched, so dE/d ln V is −3.82 eV and dE/dP is 38.8 meV per GPa.", "The least direct gap changes by +77 meV when squeezed and by −81 meV when stretched, so its dE/d ln V is −3.95 eV and its dE/dP is 40.1 meV per GPa.", "A small strain leads to a lower energy, so the structure may be unstable, and these results are for it with its symmetry kept.", "The remaining notes are on the crystal's structure and ground state.", "Another structure of this formula, a measured one (COD 6000027) in space group Cmcm, lies 40 meV per atom below the crystal."]}, "run_times": {"this_property": ["r²SCAN relaxation in a fixed cell, 5 runs (12 atoms, 256 k-points): from 7 s (1 step) to 23 s (5 steps) on 16 vCPUs, summing to 63 s.", "r²SCAN single point with band energies, 3 runs (12 atoms, bands at 26 k-points): from 10 s (64 k-points) to 10 s (50 k-points) on 4 vCPUs (AMD EPYC), summing to 30 s.", "Together these used 19 vCPU-minutes."]}}